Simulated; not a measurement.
{"material": "amorphous NbTaO₅ on InP", "family": "amorphous insulators on silicon, germanium and other cubic channels", "design": {"channel": "InP", "host": "Ta", "guest": "Nb", "share": 0.5, "nitrogen": 0}, "what": "one cell of amorphous NbTaO₅", "formula": "Nb14Ta14O70", "method": "Quenched from the melt with the learned potential PET-MAD, which also gave the vibrations, and relaxed with its cell in r²SCAN (our DFT code). The gap with vibrations is from one snapshot, so its difference from the gap at rest is noisy. A gap is at Γ. It passes over one filled level for every 20 anions, and up to as many empty ones that are spread over fewer than ten atoms. The number of empty levels that are passed over is 1 in r²SCAN, 0 in HSE06, and in dielectric-dependent PBE0 0 at rest and 1 in the snapshot. So those four gaps may not all end on the same level. With no empty level passed over in each, and the same filled ones, the gaps would be 3.57, 4.61, 5.54 and 4.89 eV. Our DFT code is version 0.2.0, and VASP is version 6.6.1, in our patched build r10. PET-MAD gives forces in two ways, as the gradient of its energy and by a quicker direct prediction, which needn't agree with it. This cell was quenched with the gradient, and the glasses in the method's own check against measurements with the direct forces. The optical permittivity is from r²SCAN in VASP.", "check_against_measurements": {"summary": "This method failed its check, against internal photoemission from one group on 12 channels and photoemission from seven groups on silicon. Between channels, a change in the insulator's conduction edge over the channel's valence edge was 0.68 eV off (root mean square), where 0.5 was allowed and predicting no change gives 0.70. A change of insulator was 0.69 eV off for electrons, against 0.64, and 0.87 for holes, against 0.92. Without silica, both were about twice as far off as predicting no change. Against internal photoemission, the conduction edges of insulators other than silica lay 0.5 eV too low on silicon, on average, and 0.5 eV too high on germanium. Barriers for holes were 0.7 eV too high on average, and Al₂O₃'s and HfO₂'s on silicon 0.9 to 2.3 eV too high. Nine of the alloy channels weren't compared, SiGe among them. The channel's gap, which the barrier for electrons subtracts, is unchecked, as are the density, the permittivity and the bonds.", "properties": {}}, "caveats": ["By our own rule, a cell is partly crystallised if its cations' strongest Bragg peak is over half a perfect crystal's. Glassy ones have 0.15 to 0.4 of it, and some lie between.", "The hybrid's gaps of these glasses can miss those of real films by about 2 eV either way. Silica's is 9.9 eV against a measured 8.9 (Afanas'ev and Stesmans, 2000)."], "quench_ps": 13.8, "partly_crystallised": false, "density_g_cm3": 4.991, "optical_permittivity_zz": 3.734, "gap_ev": {"r2scan": 3.807, "hse06": 4.606, "dielectric_dependent_pbe0": 5.536, "dielectric_dependent_pbe0_with_vibrations": null}, "cations": {"Nb": {"anions_around": 5.143, "median_bond_angstrom": 1.926}, "Ta": {"anions_around": 5.5, "median_bond_angstrom": 1.948}}, "largest_force_left_ev_angstrom": 0.02, "structure_from_learned_potential": {"lattice_angstrom": [[11.821, 0.0, 0.0], [0.0, 11.821, 0.0], [0.0, 0.0, 11.821]], "sites_fractional": [["O", 0.3075, 0.628, 0.2417], ["Nb", 0.5651, 0.3647, 0.1166], ["Ta", 0.9086, 0.186, 0.8048], ["Nb", 0.9144, 0.6405, 0.3873], ["O", 0.5453, 0.867, 0.7147], ["O", 0.3019, 0.1067, 0.0054], ["O", 0.1795, 0.551, 0.016], ["Nb", 0.1772, 0.0166, 0.0665], ["Nb", 0.2692, 0.808, 0.9343], ["O", 0.4485, 0.3334, 0.4245], ["O", 0.8163, 0.3057, 0.4599], ["O", 0.9995, 0.7123, 0.8447], ["Ta", 0.5792, 0.9278, 0.1929], ["Ta", 0.632, 0.461, 0.7006], ["O", 0.0431, 0.9948, 0.435], ["O", 0.8628, 0.2375, 0.6519], ["O", 0.1429, 0.9154, 0.9308], ["O", 0.2762, 0.3366, 0.612], ["Ta", 0.6113, 0.2105, 0.777], ["O", 0.416, 0.9259, 0.251], ["Ta", 0.1519, 0.3321, 0.7184], ["Nb", 0.6731, 0.782, 0.7125], ["O", 0.5247, 0.76, 0.2009], ["O", 0.6639, 0.8169, 0.8791], ["O", 0.2657, 0.8682, 0.0962], ["O", 0.6074, 0.3893, 0.8313], ["O", 0.1792, 0.0364, 0.2299], ["O", 0.3792, 0.8817, 0.8551], ["O", 0.4356, 0.2935, 0.1993], ["Ta", 0.8907, 0.3876, 0.5702], ["O", 0.9568, 0.2696, 0.93], ["O", 0.6223, 0.1762, 0.4317], ["Ta", 0.8752, 0.8466, 0.1231], ["O", 0.0596, 0.8904, 0.687], ["O", 0.5151, 0.9217, 0.0406], ["O", 0.3913, 0.5245, 0.869], ["Nb", 0.5419, 0.9173, 0.8819], ["O", 0.2066, 0.693, 0.8547], ["O", 0.1652, 0.7273, 0.5166], ["O", 0.3176, 0.3642, 0.0217], ["O", 0.6418, 0.6269, 0.7157], ["Ta", 0.5092, 0.2077, 0.3105], ["O", 0.4838, 0.5006, 0.1015], ["O", 0.5246, 0.2629, 0.0002], ["O", 0.8772, 0.692, 0.1325], ["Nb", 0.357, 0.9601, 0.4084], ["O", 0.7818, 0.7205, 0.3634], ["O", 0.2337, 0.9457, 0.5187], ["Nb", 0.7371, 0.1676, 0.5324], ["O", 0.7541, 0.2166, 0.847], ["O", 0.9459, 0.5382, 0.9805], ["O", 0.8984, 0.8742, 0.9704], ["O", 0.0461, 0.3722, 0.5891], ["O", 0.0723, 0.6398, 0.3254], ["O", 0.9318, 0.3762, 0.1395], ["O", 0.3915, 0.1156, 0.3772], ["O", 0.7153, 0.4639, 0.085], ["O", 0.9694, 0.1558, 0.2469], ["Nb", 0.0766, 0.5808, 0.9], ["O", 0.0298, 0.9163, 0.1433], ["O", 0.7926, 0.4567, 0.6777], ["O", 0.6316, 0.3066, 0.6357], ["O", 0.6569, 0.91, 0.3399], ["O", 0.5647, 0.0855, 0.2168], ["Ta", 0.9577, 0.8669, 0.8199], ["Ta", 0.2187, 0.6571, 0.3784], ["Ta", 0.7823, 0.8763, 0.4269], ["O", 0.0642, 0.1184, 0.0433], ["O", 0.8079, 0.0327, 0.4849], ["Nb", 0.0937, 0.8715, 0.5367], ["O", 0.6358, 0.3105, 0.2455], ["O", 0.8323, 0.8295, 0.7404], ["Nb", 0.3709, 0.7705, 0.1907], ["O", 0.4502, 0.2224, 0.7998], ["Nb", 0.8567, 0.5146, 0.1183], ["O", 0.7141, 0.8186, 0.5586], ["Nb", 0.9353, 0.2222, 0.0896], ["O", 0.2898, 0.5326, 0.4549], ["O", 0.9505, 0.7963, 0.4698], ["Ta", 0.3481, 0.5265, 0.0092], ["O", 0.4919, 0.4858, 0.6121], ["O", 0.4665, 0.9122, 0.4879], ["O", 0.8697, 0.5324, 0.2793], ["O", 0.362, 0.6996, 0.0324], ["O", 0.6639, 0.1059, 0.6612], ["O", 0.0611, 0.2077, 0.7362], ["O", 0.278, 0.8056, 0.3414], ["O", 0.907, 0.5421, 0.5063], ["O", 0.2458, 0.2795, 0.8356], ["O", 0.8048, 0.1604, 0.0786], ["Ta", 0.0237, 0.0152, 0.2804], ["Ta", 0.3657, 0.2393, 0.9387], ["Nb", 0.3792, 0.4203, 0.5258], ["O", 0.5857, 0.062, 0.8587], ["O", 0.9265, 0.0332, 0.8189], ["O", 0.0994, 0.4679, 0.7903], ["O", 0.8838, 0.9166, 0.2848], ["O", 0.7245, 0.8947, 0.1249]]}, "structure_after_r2scan": {"lattice_angstrom": [[12.065, -0.137, 0.257], [-0.137, 11.297, -0.16], [0.257, -0.16, 12.102]], "sites_fractional": [["O", 0.287, 0.6125, 0.2218], ["Nb", 0.5537, 0.384, 0.1325], ["Ta", 0.8972, 0.176, 0.7993], ["Nb", 0.9202, 0.637, 0.376], ["O", 0.5483, 0.8943, 0.7158], ["O", 0.3247, 0.1286, 0.0075], ["O", 0.1579, 0.5545, 0.0338], ["Nb", 0.2056, 0.0404, 0.0691], ["Nb", 0.2786, 0.8071, 0.9445], ["O", 0.4568, 0.3365, 0.4329], ["O", 0.8247, 0.3099, 0.4706], ["O", 0.0073, 0.6955, 0.8188], ["Ta", 0.5857, 0.9204, 0.1873], ["Ta", 0.6265, 0.4706, 0.6916], ["O", 0.0468, 0.0044, 0.4261], ["O", 0.8614, 0.2439, 0.6582], ["O", 0.1755, 0.9348, 0.9429], ["O", 0.2667, 0.3226, 0.6106], ["Ta", 0.6148, 0.2196, 0.7811], ["O", 0.4226, 0.9259, 0.2511], ["Ta", 0.1475, 0.3161, 0.7221], ["Nb", 0.667, 0.799, 0.6934], ["O", 0.5217, 0.7484, 0.195], ["O", 0.6696, 0.8301, 0.8621], ["O", 0.2801, 0.8766, 0.1021], ["O", 0.6108, 0.4075, 0.825], ["O", 0.1853, 0.0508, 0.2312], ["O", 0.3945, 0.8653, 0.8603], ["O", 0.4389, 0.2853, 0.2127], ["Ta", 0.8937, 0.3979, 0.5817], ["O", 0.9581, 0.2453, 0.9248], ["O", 0.6292, 0.1759, 0.4351], ["Ta", 0.883, 0.8663, 0.1075], ["O", 0.0472, 0.8917, 0.6738], ["O", 0.5225, 0.9161, 0.0412], ["O", 0.3689, 0.4594, 0.9243], ["Nb", 0.5475, 0.9238, 0.8842], ["O", 0.2029, 0.6901, 0.8707], ["O", 0.1551, 0.7262, 0.5007], ["O", 0.2783, 0.3485, 0.0785], ["O", 0.618, 0.6431, 0.6892], ["Ta", 0.524, 0.2098, 0.3141], ["O", 0.4565, 0.5076, 0.1351], ["O", 0.5168, 0.2975, 0.0063], ["O", 0.8794, 0.706, 0.1323], ["Nb", 0.3647, 0.9537, 0.4098], ["O", 0.7843, 0.7127, 0.3648], ["O", 0.2298, 0.9472, 0.5075], ["Nb", 0.737, 0.1726, 0.5332], ["O", 0.7529, 0.2306, 0.8508], ["O", 0.9358, 0.5396, 0.9803], ["O", 0.9149, 0.8586, 0.9537], ["O", 0.0431, 0.3856, 0.6156], ["O", 0.0759, 0.627, 0.3182], ["O", 0.8782, 0.3529, 0.1124], ["O", 0.4097, 0.1128, 0.3906], ["O", 0.6949, 0.4932, 0.095], ["O", 0.9798, 0.1742, 0.2426], ["Nb", 0.0725, 0.5782, 0.9065], ["O", 0.0365, 0.9265, 0.1389], ["O", 0.7878, 0.4802, 0.6719], ["O", 0.6336, 0.3119, 0.6315], ["O", 0.6569, 0.9052, 0.3328], ["O", 0.5794, 0.0855, 0.2166], ["Ta", 0.9441, 0.8454, 0.7967], ["Ta", 0.2169, 0.6439, 0.3732], ["Ta", 0.7823, 0.8801, 0.4076], ["O", 0.0979, 0.1511, 0.0515], ["O", 0.8124, 0.0397, 0.4793], ["Nb", 0.0875, 0.8777, 0.5239], ["O", 0.6343, 0.3268, 0.2533], ["O", 0.8289, 0.7852, 0.723], ["Nb", 0.3726, 0.7669, 0.1851], ["O", 0.456, 0.2379, 0.807], ["Nb", 0.843, 0.5157, 0.1141], ["O", 0.7171, 0.8386, 0.5496], ["Nb", 0.9456, 0.2019, 0.0819], ["O", 0.2917, 0.5272, 0.4516], ["O", 0.9557, 0.7981, 0.4508], ["Ta", 0.3085, 0.5074, 0.0648], ["O", 0.4745, 0.4792, 0.6266], ["O", 0.4624, 0.8934, 0.4869], ["O", 0.8779, 0.5246, 0.2651], ["O", 0.3585, 0.6903, 0.0339], ["O", 0.6681, 0.1081, 0.6674], ["O", 0.0543, 0.1866, 0.7299], ["O", 0.2922, 0.7904, 0.3392], ["O", 0.9193, 0.5408, 0.4942], ["O", 0.2406, 0.2755, 0.8387], ["O", 0.8615, 0.0725, 0.0732], ["Ta", 0.0307, 0.0273, 0.2749], ["Ta", 0.364, 0.2833, 0.9347], ["Nb", 0.3737, 0.416, 0.531], ["O", 0.5865, 0.0798, 0.8722], ["O", 0.8912, 0.0144, 0.7982], ["O", 0.1035, 0.4527, 0.811], ["O", 0.8838, 0.9295, 0.2778], ["O", 0.7268, 0.8885, 0.1195]]}, "notes_on_the_results": {"why_null": "Values of dielectric_dependent_pbe0_with_vibrations that aren't known to be sound are left out."}, "run_times": ["r²SCAN and HSE06 on the channel's crystal in our DFT code (8 atoms): 28 s on 16 vCPUs (AMD EPYC).", "melt and quench of the insulator on the channel with PET-MAD, 10 runs (233 atoms): 702 to 1,533 s each on 16 vCPUs (AMD EPYC, Intel Xeon).", "r²SCAN relaxation of the stack in our DFT code, 10 runs (233 atoms): 238 to 518 s each on 16 vCPUs (AMD EPYC, Intel Xeon).", "melt, quench and vibrations of the glass with PET-MAD, on its energy's gradient, 6 runs (98 atoms): 2,170 to 2,388 s each on 4 vCPUs (Intel Xeon).", "r²SCAN relaxation of the glass in our DFT code, 6 runs (98 atoms): 150 to 991 s each on 16 vCPUs (AMD EPYC, Intel Xeon).", "levels of the glass in our DFT code, once with HSE06 and twice with dielectric-dependent PBE0, 6 runs (98 atoms): 234 to 386 s each on 16 vCPUs (AMD EPYC)."]}